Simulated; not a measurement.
{"formula": "Mn2VAl", "space_group": "Fm-3m", "property": "relaxed structure and ground state", "method": {"name": "HSEsol", "program": "dft", "in_general": "The crystal is relaxed with density functional theory in a plane-wave PAW code, using HSEsol, a hybrid of PBEsol with a quarter of exact exchange at short range, with spin. DFT starts from a learned potential's guess (PET-MAD or PET-OMat) where that lies near the starting structure, and from the starting structure too where the guess goes far. A few collinear magnetic orders are tried wherever a moment survives, and the relaxation keeps the starting symmetry unless such an order lowers it. All this is at 0 K, for perfectly ordered crystals, without zero-point energy, spin–orbit coupling, a Hubbard U or long-range dispersion forces. Here r²SCAN relaxes each crystal first and searches its magnetic orders. HSEsol then relaxes it again on a coarser k-mesh, and its energy is corrected to the usual mesh by the change that r²SCAN shows between the two. In HSE06, where we tested it, that leaves an error of about 2 meV per atom in an insulator, and up to 20 in a metal. Where both functionals give a crystal no moments and a gap of over 0.15 eV, and r²SCAN shows that the coarser mesh displaces its structure, that is corrected in the same way.", "caveats": ["In a magnetic alloy or element, HSEsol has several states of the d orbitals, and one of lower symmetry may lie below this one. In our tests in HSE06 one did in four of eight such metals, by 0.04 to 0.21 eV per atom.", "HSEsol keeps HSE06's screening length, which HSE06's authors chose partly by its agreement with 13 solids' measured band gaps."]}, "notes": ["In a magnetic alloy or element, HSEsol has several states of the d orbitals, and one of lower symmetry may lie below this one. In our tests in HSE06 one did in four of eight such metals, by 0.04 to 0.21 eV per atom.", "HSEsol began from r²SCAN's result, and ran on a coarser k-mesh. Its energy is corrected to the usual mesh by the change that r²SCAN shows between the two, which in a metal leaves it uncertain by 5 to 20 meV per atom."], "values": {"volume_Å3_per_atom": 14.53, "density_g_per_cm3": 5.37, "formation_energy_eV_per_atom": -0.355, "band_gap_eV": 0.0, "magnetic_order": "ferrimagnetic", "net_spin_moment_μB_per_formula_unit": 4.76, "largest_atomic_spin_moment_μB": 3.79}, "structure": {"cell": {"a": 6.149}, "sites": [["Mn", "8c", 0.25, 0.25, 0.25], ["V", "4a", 0, 0, 0], ["Al", "4b", 0.5, 0.5, 0.5]], "relaxed_in": "HSEsol", "starting_structure": "a calculated one from the Materials Project", "before_relaxation": {"space_group": "Fm-3m", "cell": {"a": 6.061}, "sites": [["Mn", "8c", 0.25, 0.25, 0.25], ["V", "4a", 0, 0, 0], ["Al", "4b", 0.5, 0.5, 0.5]]}}, "notes_on_the_results": {"notes": ["Relaxed Mn₂VAl: space group Fm-3m, 4 atoms in the primitive cell, 14.53 Å³ per atom, 5.37 g/cm³", "Neighbours: Mn has 4 V at 2.66 Å, 4 Al at 2.66 Å and 6 Mn at 3.07 Å. V has 8 Mn at 2.66 Å and 6 Al at 3.07 Å. Al has 8 Mn at 2.66 Å and 6 V at 3.07 Å.", "Formation energy: −0.355 eV per atom, from antiferromagnetic δ-Mn (space group Im-3m, not its usual form), bcc V (space group Im-3m, ferromagnetic in the lowest state that our search found in HSEsol, unlike the real metal) and fcc Al (space group Fm-3m).", "Magnetism: ferrimagnetic, with a net moment of 4.76 μB per formula unit (μ₀M = 0.954 T). Spins are opposed in all of the Mn–V pairs at 2.66 Å and in none of the Mn–Mn pairs at 3.07 Å. The moments within atomic spheres, whose radii are about 0.4 of each atom's shortest bond and so grow with it, are Mn 3.79, V −2.39, Al −0.07 μB. This order is the lowest that a search in r²SCAN found from seven collinear starts.", "r²SCAN had relaxed the crystal to 13.87 Å³ per atom.", "Band gap (HSEsol): none, so it is a metal."]}, "run_times": {"this_calculation": ["r²SCAN single point, 2 runs (spin-polarised): 14 s (4 atoms, 6×6×6 k-mesh) and 17 s (8 atoms, 256 k-points, light settings) on 4 vCPUs.", "r²SCAN relaxation (4 atoms, 9×9×9 k-mesh, spin-polarised, 7 steps): 13 s on 4 vCPUs (AMD EPYC).", "r²SCAN relaxation, 2 runs (spin-polarised): 8 s (4 atoms, 16×16×16 k-mesh, 5 steps) and 12 s (8 atoms, 392 k-points, 7 steps) on 16 vCPUs (AMD EPYC).", "r²SCAN single point, 9 runs (spin-polarised): from 5 s (4 atoms, 8×8×8 k-mesh, light settings) to 16 s (8 atoms, 256 k-points, light settings) on 4 vCPUs, summing to 84 s.", "HSEsol single point, 2 runs (4 atoms, 432 k-points, spin-polarised): 40 to 88 s each on 16 vCPUs (AMD EPYC).", "HSEsol relaxation (4 atoms, 432 k-points, spin-polarised, 6 steps): 6.5 min on 16 vCPUs (AMD EPYC).", "Together these used 2.5 vCPU-hours."]}}